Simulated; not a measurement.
{"formula": "CoSO4", "space_group": "Pnma", "property": "band gap and magnetic moments under pressure", "method": {"name": "r²SCAN+U (U = 2.3 eV on Co), from cells of slightly less and more volume with the shape and atoms relaxed, at 0 K", "program": "dft", "known_error": "In our tests of r²SCAN on nine mostly stiff crystals without moments, the gap's dE/d ln V was on average 1.0 eV from the measured one and its dE/dP 7 meV per GPa, though a soft crystal's error per GPa can be many times that, and those tests say nothing of a magnet's slopes."}, "notes": ["The remaining notes are on the crystal's structure and ground state.", "In our tests on oxides, the gap in r²SCAN with a U missed measured ones by 0.5 eV on average, and was about as often too wide as too narrow.", "r²SCAN+U can choose the wrong magnetic order, or give one to a crystal that really has none."], "caution": "Some of these results are doubtful; see the notes after them.", "structure": {"cell": {"a": 8.637, "b": 6.693, "c": 4.745}, "sites": [["Co", "4a", 0, 0, 0], ["S", "4c", 0.1792, 0.25, 0.4784], ["O", "4c", 0.1259, 0.25, 0.7762], ["O", "4c", 0.3533, 0.25, 0.4621], ["O", "8d", 0.1259, 0.0665, 0.341]], "relaxed_in": "r²SCAN+U (U = 2.3 eV on Co)", "starting_structure": "a measured one from the Crystallography Open Database"}, "values": {"gap_slope_with_pressure_meV_per_GPa": -8.7, "gap_slope_with_log_volume_eV": 0.7, "least_direct_gap_slope_with_log_volume_eV": 0.72, "log_moment_slope_with_log_volume": 0.04, "hydrostatic_bulk_modulus_GPa": 80.7}, "ground_state": {"method": "r²SCAN+U", "program": "dft", "energy_above_hull_meV_per_atom": 0, "band_gap_eV": 3.8, "magnetic_order": "antiferromagnetic"}, "notes_on_the_results": {"notes": ["With 2% less and more volume (steps of 0.02 in ln V), and the shape and atoms relaxed, in the same magnetic order, the pressure changes by +1.68 and −1.54 GPa, which is a bulk modulus of 80.7 GPa. Each 1% of volume changes a by 0.11%, b by 0.45% and c by 0.44%.", "The r²SCAN+U gap changes by −18 meV when squeezed and by +10 meV when stretched, so dE/d ln V is 0.70 eV and dE/dP is −8.7 meV per GPa. The two sides differ, so that slope is rough.", "The least direct gap changes by −18 meV when squeezed and by +11 meV when stretched, so its dE/d ln V is 0.72 eV and its dE/dP is −8.9 meV per GPa. The two sides differ, so that slope is rough.", "The integral of the spin density's size, which is 0.49 μB per atom, changes by −0.08% when squeezed and by +0.08% when stretched, so d ln m/d ln V is 0.04.", "A slope of under 1 eV in the volume is within the method's error, so even its sign is unsure."]}, "run_times": {"this_property": ["r²SCAN+U relaxation in a fixed cell, 6 runs (24 atoms, 144 k-points, spin-polarised): from 53 s (4 steps) to 89 s (5 steps) on 16 vCPUs (AMD EPYC), summing to 7.0 min.", "r²SCAN+U single point with band energies, 3 runs (24 atoms, 144 k-points, spin-polarised): from 28 s (bands at 64 k-points) to 34 s (bands at 62 k-points) on 16 vCPUs (AMD EPYC), summing to 95 s.", "Together these used 2.3 vCPU-hours."]}}